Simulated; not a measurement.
{"formula": "SrS3", "space_group": "P-42_1m", "property": "point defect", "of": {"defect": "As on S's site", "site": ["S", "2c", 0, 0.5, 0.1936]}, "method": {"name": "HSE06 supercell at one k-point, with the atoms held where r²SCAN left them after a search in PBEsol, and corrected for its size", "program": "VASP 6.6.1, with our DFT code for the band gap and the permittivities, and pydefect 0.10.1 for the correction", "known_error": "Only two deep acceptors' levels were checked, which were 0.06 and 0.13 eV deeper than measured."}, "notes": ["Charges from +1 to −1 were calculated, in a supercell of 48 atoms whose images lie 9.5 Å apart. There, at one mean-value k-point, away from Γ, VASP relaxed eleven defect structures with PBEsol, and then, with r²SCAN, the best at each charge that the defect held. A relaxation stops, often at its first step in the second functional, once it is predicted to gain under 4 meV more in the first or 8 meV in the second, and that gain is counted. One that runs out of steps may have up to 50 meV left. The size correction (after Kumagai and Oba) uses a static permittivity of 11.3 to 14.2 by axis. Of two sites it is on the one that is lowest at a charge of −1, by 1.30 eV in PBEsol. Its other charges were started only there, and on another site its levels may differ.", "Only the nearest neighbours are listed, so longer bonds may be left out.", "The remaining notes are on the crystal's structure and ground state.", "The gap in r²SCAN is typically 20 to 30% too narrow, by our tests."], "caution": "Some of these results are doubtful; see the notes after them.", "structure": {"cell": {"a": 6.752, "c": 3.961}, "sites": [["Sr", "2a", 0, 0, 0], ["S", "2c", 0, 0.5, 0.1936], ["S", "4e", 0.1846, 0.6846, 0.4734]], "relaxed_in": "r²SCAN", "starting_structure": "a calculated one from the Materials Cloud three-dimensional crystals database, as copied in the data set Massive Atomic Diversity"}, "values": {"host_band_gap_eV": 2.59, "stable_charges": [1, 0, -1], "transition_levels": [{"charges": "+1/0", "above_valence_band_eV": 0.46, "below_conduction_band_eV": 2.13}, {"charges": "0/-1", "above_valence_band_eV": 1.29, "below_conduction_band_eV": 1.3}]}, "ground_state": {"method": "r²SCAN", "program": "our DFT code", "energy_above_hull_meV_per_atom": 40, "magnetic_order": "none"}, "notes_on_the_results": {"notes": ["VASP then ran HSE06 on three of the defect's structures and on the perfect cell, with the atoms held. Those are the states that were stable in r²SCAN or might become so, and the hybrid hasn't tested any other charge. The valence-band top is the perfect cell's highest level, moved by r²SCAN's step from its k-point to the true top, and the gap of 2.6 eV is HSE06's by our DFT code.", "As the Fermi level rises through the gap, the defect's charge goes from +1 to 0, then −1. (+1/0) lies 0.46 eV above the valence-band top and 2.13 eV below the conduction-band bottom. (0/−1) lies 1.29 eV above the valence-band top and 1.30 eV below the conduction-band bottom.", "Counting from the valence-band top, the study from r²SCAN's energies, in the same gap, has (0/−1) at 1.32 eV.", "At a charge of −1, it has 2 S at 2.26 Å, where S had 2 S at 2.08 Å. At a charge of 0, with one unpaired electron and 57% of the atoms' spin on one As, it has 2 S at 2.21 Å, where S had 2 S at 2.08 Å. At a charge of +1, it has 3 S at 2.13 to 2.50 Å, where S had 2 S at 2.08 Å, and lies 0.7 Å off the site.", "In the study in r²SCAN, the last hole at a charge of +1 is bound hardly more deeply, if at all, than one that traps itself in the perfect crystal, which gains perhaps 0.19 eV with its self-interaction avoided. So it may belong or pass to the host, and that charge may not be stable. HSE06 often makes so wide a gap too narrow, by a few tenths of an eV or, in the widest, by over 2 eV, so levels may lie further from one edge or both than is given, and one just inside the true gap may be missed.", "The remaining notes are on the crystal's structure and ground state.", "Another structure of this formula, one from the Materials Project in space group Aea2, lies 7 meV per atom below the crystal."]}, "run_times": {"this_property": ["Our DFT code, r²SCAN single point (8 atoms, 48 k-points): 5 s on 4 vCPUs (AMD EPYC).", "Our DFT code, HSE06 single point with band energies (8 atoms, 54 k-points, bands at 3 k-points): 29 s on 16 vCPUs (AMD EPYC).", "Our DFT code, r²SCAN single point with band energies (8 atoms, 108 k-points, bands at 4 k-points): 8 s on 4 vCPUs (AMD EPYC).", "Our DFT code, r²SCAN DFPT Γ-point phonons, permittivity and Born charges with their ground state (8 atoms, 80 k-points, further k-points of its own for the field's response): 18 s on 16 vCPUs (AMD EPYC).", "pydefect, finite-size charge corrections, 12 runs: 2 to 3 s each on 4 vCPUs, summing to 25 s.", "Its runs, timed or not, include those on the perfect crystal, and the semilocal search for the defect's structures."]}}